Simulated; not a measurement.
{"formula": "Sr8AsP5", "space_group": "I-4", "property": "relaxed structure and formation energy", "method": {"name": "r²SCAN+rVV10", "program": "dft"}, "notes": ["A learned potential took the relaxation's first steps, and DFT finished it. No distortion of lower symmetry was looked for, except any that an order of spins or orbitals brings, so the crystal may be unstable against one.", "The hull is built from a list of measured and predicted phases of these elements, in the same method. Most of those were relaxed by a learned potential and then loosely by DFT, which in a few left the potential's cell as it was.", "The states at the Fermi level are averaged over about 0.1 eV.", "A label such as Sr1 counts that element's sites, in the structure's order.", "Our list of phases has no other structure of this formula, so none was compared."], "values": {"formation_energy_eV_per_atom": -1.249, "energy_above_hull_meV_per_atom": 57, "cohesive_energy_eV_per_atom": 3.85, "band_gap_eV": 0.0, "states_at_fermi_level_per_eV_per_atom": 0.91, "unenhanced_sommerfeld_coefficient_mJ_per_K2_per_mol_of_atoms": 2.15, "density_g_per_cm3": 3.91, "volume_Å3_per_atom": 28.25, "magnetic_order": "none", "dimensions_of_bonding": 3, "is_polar": false, "nearest_neighbours_Å": {"Sr–P": 3.05, "Sr–As": 3.11}, "neighbours": {"Sr1": "5 P at 3.05 to 3.36 Å and 1 As at 3.36 Å [SrP₅As octahedron, uneven bonds, angles 80 to 107°]", "Sr2": "5 P at 3.06 to 3.34 Å and 1 As at 3.11 Å [SrP₅As octahedron, angles 81 to 108°]", "As": "8 Sr (4 at 3.11 and 4 at 3.36 Å)", "P1": "8 Sr (4 at 3.06 and 4 at 3.33 Å)", "P2": "8 Sr at 3.05 to 3.36 Å"}, "shortest_distances_of_other_pairs_Å": {"Sr–Sr": 3.52}, "lowest_mixture_of_other_formulas": [{"formula": "Sr5P4", "space_group": "Cmce", "share_of_atoms": 0.643, "formation_energy_eV_per_atom": -1.302, "structure_is_by_analogy": true}, {"formula": "Sr3As2", "space_group": "Pnma", "share_of_atoms": 0.179, "formation_energy_eV_per_atom": -1.357, "structure_is_by_analogy": true}, {"formula": "Sr3P2", "space_group": "I-42d", "share_of_atoms": 0.179, "formation_energy_eV_per_atom": -1.271, "structure_is_from": "the Materials Project"}], "energy_above_that_mixture_meV_per_atom": 57}, "structure": {"cell": {"a": 9.256, "c": 9.233}, "sites": [["Sr", "8g", 0.0693, 0.1821, 0.3073], ["Sr", "8g", 0.0709, 0.3233, 0.944], ["As", "2a", 0, 0, 0], ["P", "2c", 0, 0.5, 0.25], ["P", "8g", 0.1256, 0.2505, 0.6257]], "relaxed_in": "r²SCAN+rVV10", "before_relaxation": {"source": "a calculated one from the Alexandria database", "space_group": "I-4", "cell": {"a": 9.335, "c": 9.303}, "sites": [["Sr", "8g", 0.0673, 0.1841, 0.3091], ["Sr", "8g", 0.0695, 0.3223, 0.9422], ["As", "2a", 0, 0, 0], ["P", "2c", 0, 0.5, 0.25], ["P", "8g", 0.1257, 0.2507, 0.6257]]}}, "notes_on_the_results": {"notes": ["Through its 1 As and 5 P, each Sr shares faces with 5 Sr, edges with 6 Sr, and corners with 15 Sr (Sr–P/As–Sr 131 to 161°).", "The formation energy is relative to fcc Sr (ferromagnetic in r²SCAN+rVV10, unlike the real metal; the moments lower that metal by about 8 meV per Sr atom), grey As and black P (measured enthalpies usually start from red P or else from white P, which lies higher).", "No moments survive from a start with parallel spins.", "Its Fermi level lies about 0.5 eV below a gap of about 2.0 eV, with 2 holes between them for every 14 atoms."], "on_the_method": {"known_error": "On compounds with a large volume per atom in our tests, it missed measured formation enthalpies by 0.06 eV per atom and volumes by 1.7% on average. Its competing phases and elements may have used any of our builds. Put on one zero, their energies agreed within 0.13 meV per atom in nine of ten, but about one magnetic run in fifty ended in another state."}}, "run_times": {"relaxation_and_ground_state": ["The learned potential PET-MAD, first guess at the structure, which DFT may not use (14 atoms): 16 s on 4 vCPUs (AMD EPYC).", "r²SCAN+rVV10 single point, 2 runs (14 atoms): 29 s (96 k-points, light settings) and 34 s (3×3×3 k-mesh, spin-polarised) on 4 vCPUs.", "r²SCAN+rVV10 single point, 2 runs (14 atoms): 11 s (96 k-points, spin-polarised, light settings) and 12 s (6×6×6 k-mesh) on 16 vCPUs (AMD EPYC).", "r²SCAN+rVV10 relaxation (14 atoms, 96 k-points, 4 steps): 15 s on 16 vCPUs (AMD EPYC).", "r²SCAN+rVV10 single point with band energies (14 atoms, 108 k-points, bands at 89 k-points): 19 s on 16 vCPUs (AMD EPYC).", "Together these used 20 vCPU-minutes."]}}